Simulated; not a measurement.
{"material": "amorphous In₅₈Ga₁₉W₁₂Zn₁₁ oxide", "family": "amorphous oxide semiconductors", "design": {"base": "In", "second": "Ga", "second_percent": 19, "third": "Zn", "third_percent": 11, "fourth": "W", "fourth_percent": 12}, "nominal_atomic_percent": {"Ga": 7.24, "In": 22.1, "O": 61.9, "W": 4.57, "Zn": 4.19}, "method": "One cell of this glass, which learned potentials quenched from the melt and DFT then relaxed. One cell's values scatter about the glass's. Springs kept the hot anions from pairing. So fast a quench leaves more disorder than a real glass has, and the composition may really crystallise or unmix. VASP then calculated the cells in r²SCAN+rVV10 at one k-point, without spin. A cell counts as relaxed if no force is over 0.15 eV/Å. A learned potential proposes how the ions follow a strain or a field, and directions in which it slides are pinned. That can leave one cell's modulus a fifth too high. The moduli are Voigt's averages, an upper bound. Neighbours are counted within 1.32 times the cation's usual distance to its three nearest anions, and their means are over the cations. The mean bond length averages each kind of bond's median. The formation energy is from the elements' crystals and molecules, whose runs had their own cutoff and k-meshes, with no correction. The electrons' responses are plain r²SCAN's. The spectrum is of independent electrons on a finer mesh, with the empty bands raised by HSE06's shift. Tauc's line is fitted where α is 30,000 to 200,000 per cm, and no gap is given where it ends well below the cells' lowest transitions. The index is at 633 nm, from ε∞ in a finite field, with that spectrum's dispersion.", "check_against_measurements": {"summary": "Against measurements on dense films and bulk glasses of oxides and oxynitrides, this method's mean error, and its root-mean-square error in a change, were: density 1% low and 5% (45 cases); Young's modulus 18% low and 21% (29 cases); index 1% high and 3% (34 cases); dielectric constant κ 3% low and 37% (76 cases); Tauc gap 13% low and 23% (31 cases, and 1 with no value). Over amorphous materials of all sorts, they were 1% high and 2% for 50 bond lengths, and 1% high and 13% for 53 coordination numbers. No formation energy or thermal conductivity was compared.", "properties": {"density": {"bar": "met", "least_change_taken_as_resolved": "12%"}, "Young's modulus": {"bar": "missed, with an error in a change of 21% (23% among films), against a bar of 11% and 64% for predicting no change", "least_change_taken_as_resolved": "26%"}, "refractive index": {"bar": "missed, with an error in a change of 4.1% among films, against a bar of 3.5% and 19% for predicting no change", "least_change_taken_as_resolved": "7%"}, "dielectric constant κ": {"bar": "missed, with an error in a change of 37% (45% among films), against a bar of 15% and 90% for predicting no change", "least_change_taken_as_resolved": "57%"}, "mean bond length": {"bar": "missed, with an error in a change of 2.7% among films, against a bar of 2% and 22% for predicting no change", "least_change_taken_as_resolved": "4%"}, "mean coordination number": {"bar": "missed, with an error in a change of 13% (15% among films), against a bar of 10% and 69% for predicting no change", "least_change_taken_as_resolved": "17%"}}}, "atoms_in_the_cell": {"Ga": 7, "In": 21, "O": 61, "W": 5, "Zn": 4}, "density_g_per_cm3": 6.615, "youngs_modulus_gpa": 107.957, "mean_coordination": 5.378, "mean_bond_length_angstrom": 2.076, "formation_energy_ev_per_atom": -1.904, "bulk_modulus_gpa": 94.319, "shear_modulus_gpa": 41.229, "failures": [], "structure_from_the_learned_potential": {"cubic_cell_side_angstrom": 10.846, "positions_angstrom": {"Ga": [[1.891, 6.477, 10.628], [1.71, 2.618, 4.625], [6.365, 4.825, 8.459], [8.397, 7.324, 6.462], [6.083, 9.107, 7.917], [10.739, 7.48, 5.082], [4.162, 3.795, 7.007]], "In": [[4.444, 10.767, 9.64], [6.654, 4.263, 5.378], [9.856, 4.734, 3.77], [8.697, 10.789, 10.183], [8.318, 3.801, 0.738], [4.039, 5.052, 2.757], [1.608, 3.842, 1.389], [1.275, 10.503, 4.571], [4.646, 2.014, 4.237], [2.547, 8.006, 7.928], [9.575, 3.212, 6.657], [1.44, 0.302, 7.772], [10.429, 1.498, 1.854], [1.801, 7.539, 2.723], [0.649, 9.25, 10.281], [7.029, 0.771, 1.97], [6.615, 1.523, 7.652], [5.145, 7.237, 10.699], [9.395, 9.418, 2.321], [9.393, 10.467, 7.031], [5.037, 7.233, 5.523]], "O": [[0.18, 8.84, 3.763], [6.052, 2.53, 1.304], [6.696, 4.085, 10.238], [0.814, 2.299, 0.116], [8.996, 0.482, 3.17], [1.913, 2.27, 8.366], [0.638, 6.16, 3.861], [7.733, 9.973, 0.993], [0.937, 7.41, 9.117], [1.254, 4.701, 10.21], [8.944, 6.653, 8.115], [5.566, 9.056, 9.719], [0.165, 0.727, 6.17], [2.377, 5.806, 1.585], [9.321, 6.173, 5.375], [7.713, 10.263, 8.325], [0.047, 4.378, 7.933], [5.322, 5.332, 6.726], [10.348, 3.689, 1.99], [8.359, 1.378, 6.499], [6.595, 6.283, 4.333], [6.81, 8.124, 6.507], [10.517, 10.495, 8.855], [5.135, 10.774, 7.516], [8.017, 5.083, 2.373], [9.932, 2.31, 8.906], [2.983, 1.132, 5.083], [4.406, 8.246, 7.203], [5.54, 6.051, 1.672], [8.442, 3.446, 4.738], [9.671, 8.644, 6.165], [4.859, 0.022, 1.988], [6.636, 6.566, 9.116], [7.571, 3.876, 7.395], [10.501, 10.45, 0.851], [2.668, 9.458, 3.19], [3.428, 6.785, 9.656], [2.636, 3.441, 3.172], [6.14, 1.421, 9.651], [4.801, 9.269, 4.612], [4.761, 3.76, 8.773], [3.958, 8.234, 1.375], [3.462, 6.559, 4.203], [9.315, 8.385, 10.162], [6.409, 1.036, 3.93], [8.634, 1.768, 0.653], [9.289, 5.467, 10.562], [8.666, 7.585, 2.84], [0.228, 3.616, 5.159], [3.892, 3.97, 0.657], [1.217, 6.929, 6.405], [2.47, 9.945, 9.224], [2.745, 3.876, 5.924], [0.939, 1.338, 3.398], [5.353, 3.876, 3.809], [1.023, 7.811, 0.831], [6.153, 8.381, 2.73], [7.33, 7.194, 0.577], [5.375, 2.558, 6.259], [2.136, 9.675, 6.424], [3.797, 1.615, 10.549]], "W": [[4.488, 9.318, 2.741], [5.09, 2.928, 10.666], [7.085, 6.707, 2.601], [0.632, 3.138, 9.277], [8.408, 6.877, 9.952]], "Zn": [[0.04, 6.27, 7.852], [3.975, 10.232, 6.066], [8.159, 1.485, 4.571], [1.986, 5.505, 5.261]]}}, "structure_relaxed_by_dft": {"cubic_cell_side_angstrom": 10.827, "positions_angstrom": {"Ga": [[1.865, 6.45, 10.612], [1.705, 2.61, 4.635], [6.38, 4.847, 8.438], [8.365, 7.304, 6.445], [6.063, 9.086, 7.931], [10.725, 7.462, 5.078], [4.162, 3.798, 6.995]], "In": [[4.43, 10.74, 9.697], [6.665, 4.273, 5.363], [9.84, 4.73, 3.745], [8.691, 10.818, 10.148], [8.336, 3.814, 0.728], [4.038, 5.048, 2.755], [1.645, 3.798, 1.388], [1.269, 10.484, 4.563], [4.621, 2.031, 4.219], [2.537, 7.984, 7.918], [9.552, 3.198, 6.613], [1.446, 0.289, 7.755], [10.414, 1.497, 1.858], [1.803, 7.531, 2.718], [0.642, 9.233, 10.26], [7.004, 0.768, 1.941], [6.58, 1.505, 7.653], [5.126, 7.202, 10.681], [9.386, 9.393, 2.29], [9.367, 10.447, 7.007], [5.023, 7.236, 5.514]], "O": [[0.178, 8.827, 3.756], [6.046, 2.554, 1.318], [6.713, 4.102, 10.222], [0.846, 2.266, 0.13], [8.974, 0.462, 3.163], [1.882, 2.259, 8.332], [0.64, 6.149, 3.848], [7.733, 9.961, 0.96], [0.92, 7.392, 9.103], [1.235, 4.677, 10.18], [8.92, 6.635, 8.1], [5.546, 9.034, 9.741], [0.156, 0.738, 6.155], [2.357, 5.78, 1.586], [9.297, 6.139, 5.368], [7.692, 10.248, 8.314], [0.015, 4.338, 7.912], [5.315, 5.341, 6.717], [10.355, 3.688, 1.974], [8.328, 1.378, 6.494], [6.587, 6.286, 4.336], [6.796, 8.151, 6.478], [10.499, 10.473, 8.824], [5.097, 10.765, 7.548], [8.014, 5.073, 2.381], [9.866, 2.29, 8.972], [2.979, 1.125, 5.103], [4.396, 8.236, 7.2], [5.534, 6.036, 1.67], [8.428, 3.418, 4.696], [9.654, 8.62, 6.163], [4.852, 10.819, 1.871], [6.623, 6.599, 9.097], [7.59, 3.912, 7.361], [10.498, 10.444, 0.847], [2.659, 9.473, 3.17], [3.414, 6.75, 9.633], [2.684, 3.393, 3.176], [6.16, 1.417, 9.676], [4.786, 9.266, 4.591], [4.777, 3.754, 8.763], [3.923, 8.173, 1.402], [3.455, 6.564, 4.191], [9.306, 8.389, 10.149], [6.357, 1.001, 3.901], [8.615, 1.777, 0.669], [9.32, 5.475, 10.547], [8.668, 7.573, 2.842], [0.226, 3.622, 5.141], [3.892, 3.988, 0.657], [1.224, 6.904, 6.402], [2.469, 9.917, 9.224], [2.733, 3.866, 5.92], [0.946, 1.336, 3.392], [5.356, 3.886, 3.814], [0.999, 7.797, 0.84], [6.149, 8.38, 2.701], [7.335, 7.16, 0.586], [5.376, 2.557, 6.244], [2.118, 9.636, 6.408], [3.786, 1.654, 10.514]], "W": [[4.478, 9.308, 2.721], [5.1, 2.947, 10.642], [7.078, 6.703, 2.592], [0.604, 3.114, 9.275], [8.411, 6.874, 9.933]], "Zn": [[0.036, 6.228, 7.839], [3.962, 10.233, 6.066], [8.112, 1.456, 4.556], [1.985, 5.491, 5.242]]}}, "run_times": ["melt and quench on the learned potential PET-MAD-S 1.6 (with VASP's single points, to correct its pressure), 6 runs (98 to 103 atoms): 3,498 to 7,582 s each on 16 vCPUs (AMD EPYC, Intel Xeon).", "r²SCAN+rVV10 relaxation in VASP, 6 runs (98 to 103 atoms): 3,629 to 8,234 s each on 16 vCPUs (AMD EPYC, Intel Xeon).", "r²SCAN response to a field in VASP, 3 runs (98 to 103 atoms): 2,752 to 4,375 s each on 16 vCPUs (AMD EPYC).", "r²SCAN+rVV10 force constants in VASP, 3 runs (98 to 103 atoms): 1,841 to 2,001 s each on 16 vCPUs (AMD EPYC, Intel Xeon).", "r²SCAN+rVV10 elastic constants in VASP, 5 runs (98 to 103 atoms): 2,563 to 3,589 s each on 16 vCPUs (AMD EPYC, Intel Xeon).", "HSE06 levels in VASP, 3 runs (98 to 103 atoms): 482 to 705 s each on 16 vCPUs (AMD EPYC, Intel Xeon).", "r²SCAN optical spectrum in VASP, 3 runs (98 to 103 atoms): 1,287 to 2,893 s each on 16 vCPUs (AMD EPYC)."]}